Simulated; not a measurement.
{"formula": "SrIr2P2", "space_group": "P3_221", "property": "Seebeck coefficient against doping and temperature", "of": {"carriers": "holes"}, "method": {"name": "Boltzmann equation at a constant relaxation time, on HSE06's bands with spin–orbit coupling, as our own script fitted them to its levels and r²SCAN's", "program": "The DFT code and BoltzTraP2 26.3.1", "known_error": "In our tests on 16 doped crystals with gaps under 1 eV in r²SCAN, it missed 66 measured coefficients by 20 μV/K in the median, and nine in ten by under 70."}, "notes": ["BoltzTraP2 interpolated the bands from 372 k-points that symmetry leaves distinct, and misses further points near the edges by about 2 meV.", "The undoped values hang on the gap, and the coefficient above all on the assumption that electrons and holes have the same relaxation time. At 300 K they hold only for a perfect crystal, since a real one's defects can outnumber so few carriers.", "Each mass is that of one parabolic band with as many holes and the same conductivity or Seebeck coefficient. Those are of the holes alone, and count the undoped crystal's own among them.", "The values without an axis are for grains of all orientations side by side.", "While one sign of carrier conducts, the coefficient depends on how the relaxation time changes with energy, and not on its length. The second set of values has scattering in proportion to the density of states, which in doped crystals missed measurements by more, nearly always falling short, and sometimes had the wrong sign.", "The highest power factor is sought among the dopings of 10¹⁷ to 10²¹ per cm³ that give the coefficient the carriers' own sign, and leave the Fermi level within 0.5 eV of the gap.", "Doping only moves the Fermi level in the static crystal's bands, which is crude at 10²¹ per cm³. Phonon drag and polarons are left out, and whether the crystal can be so doped or so heated isn't calculated.", "The remaining notes are on the crystal's structure and ground state.", "The ground state's two gaps alone don't show whether spin–orbit coupling has inverted the bands.", "With spin–orbit coupling a gap in r²SCAN is usually too narrow, unless the bands are inverted, so it needn't be nearer the real one than the gap without."], "caution": "Some of these results are doubtful; see the notes after them.", "structure": {"cell": {"a": 6.729, "c": 7.11}, "sites": [["Sr", "3a", 0.3997, 0, "2/3"], ["Ir", "3a", 0.8707, 0, "2/3"], ["Ir", "3b", 0.4902, 0, "1/6"], ["P", "6c", 0.1232, 0.7839, 0.0422]], "relaxed_in": "r²SCAN", "starting_structure": "a calculated one from the Materials Project"}, "values": {"net_doping_per_cm3": [1e+18, 1e+19, 1e+20, 1e+21], "seebeck_coefficient_microvolt_per_K": {"300 K": [602, 405, 216, 70], "600 K": [49, 428, 299, 119], "900 K": [-59, 21, 290, 156]}, "seebeck_coefficient_with_scattering_by_density_of_states_microvolt_per_K": {"300 K": [533, 336, 154, 34], "600 K": [2, 366, 242, 78], "900 K": [-82, -14, 240, 119]}, "seebeck_coefficient_by_axis_microvolt_per_K": {"a": {"300 K": [586, 388, 201, 59], "600 K": [-85, 384, 284, 109], "900 K": [-159, -87, 254, 151]}, "c": {"300 K": [618, 421, 230, 76], "600 K": [194, 462, 310, 126], "900 K": [53, 129, 314, 158]}}, "conductivity_over_relaxation_time_1e18_per_ohm_m_s": {"300 K": [0.029, 0.29, 2.8, 21], "600 K": [0.11, 0.25, 2.2, 18], "900 K": [0.94, 0.94, 2.0, 16]}, "conductivity_over_relaxation_time_by_axis_1e18_per_ohm_m_s": {"a": {"300 K": [0.021, 0.21, 1.9, 12], "600 K": [0.086, 0.16, 1.4, 10], "900 K": [0.74, 0.71, 1.2, 9.0]}, "c": {"300 K": [0.046, 0.45, 4.5, 39], "600 K": [0.16, 0.42, 3.9, 34], "900 K": [1.3, 1.4, 3.6, 30]}}, "undoped_seebeck_coefficient_microvolt_per_K": {"300 K": -126, "600 K": -76, "900 K": -67}, "undoped_seebeck_coefficient_with_scattering_by_density_of_states_microvolt_per_K": {"300 K": -180, "600 K": -109, "900 K": -90}, "undoped_seebeck_coefficient_by_axis_microvolt_per_K": {"a": {"300 K": -277, "600 K": -201, "900 K": -166}, "c": {"300 K": 76, "600 K": 74, "900 K": 44}}, "undoped_conductivity_over_relaxation_time_1e18_per_ohm_m_s": {"300 K": 0.00031, "600 K": 0.11, "900 K": 0.94}, "undoped_conductivity_over_relaxation_time_by_axis_1e18_per_ohm_m_s": {"a": {"300 K": 0.00027, "600 K": 0.091, "900 K": 0.75}, "c": {"300 K": 0.0004, "600 K": 0.15, "900 K": 1.3}}, "undoped_carriers_of_each_sign_per_cm3": {"300 K": 4500000000000000.0, "600 K": 2.1e+18, "900 K": 2.2e+19}, "fermi_level_below_the_valence_band_top_eV": {"300 K": [-0.12, -0.06, 0.01, 0.12], "600 K": [-0.25, -0.18, -0.05, 0.1], "900 K": [-0.26, -0.24, -0.14, 0.07]}, "conductivity_mass_in_electron_masses": {"300 K": [0.96, 0.96, 1.0, 1.3], "600 K": [1.2, 1.2, 1.3, 1.5], "900 K": [1.5, 1.5, 1.5, 1.8]}, "seebeck_mass_in_electron_masses": {"300 K": [2.3, 2.3, 2.4, 2.4], "600 K": [2.4, 2.4, 2.4, 2.2], "900 K": [2.3, 2.3, 2.2, 2.2]}, "highest_power_factor_over_relaxation_time_1e10_W_per_m_K2_s": {"300 K": 15, "600 K": 29, "900 K": 39}, "doping_at_that_power_factor_per_cm3": {"300 K": 3e+20, "600 K": 5e+20, "900 K": 8e+20}, "seebeck_coefficient_at_that_power_factor_microvolt_per_K": {"300 K": 148, "600 K": 170, "900 K": 173}, "gap_of_these_bands_eV": 0.51}, "ground_state": {"method": "r²SCAN", "program": "dft", "energy_above_hull_meV_per_atom": 0, "magnetic_order": "none"}, "notes_on_the_results": {"notes": ["The bands are r²SCAN's, corrected by a fit to HSE06's own levels at 48 k-points. Near the edges the fit misses a point that is left out of it by about 6 meV, on average.", "The bands have a gap of 0.51 eV, against a gap of 0.28 eV in r²SCAN with spin–orbit coupling.", "Within 0.3 eV of their top, the valence bands have maxima at a point near k = (0.25, 0, 0.13) (6 valleys, with one spin), at H (2 valleys, with one spin, 0.16 eV lower) and at H (2 valleys, with one spin, 0.25 eV lower). Here k is in the reciprocal axes of the conventional cell. Valleys with a barrier of under 15 meV between them count as one. Where the coupling parts the spins, a valley that is named for a point may lie beside it.", "The undoped crystal's own electrons and holes change the coefficient by 10 μV/K or more up to 10¹⁹ per cm³ at 600 K and up to 10²⁰ at 900 K, and the second set's often at heavier doping and lower temperature too. Those values, of which some even have their sign reversed, hang on the gap, and on giving electrons and holes the same relaxation time.", "The remaining notes are on the crystal's structure and ground state.", "In r²SCAN, a gap as narrow as this crystal's is often half the real one, or less."]}, "run_times": {"this_property": ["r²SCAN+SOC single point with band energies, 11 runs (15 atoms, 100 k-points): from 23 s (bands at 9 k-points) to 88 s (bands at 76 k-points) on 16 vCPUs (AMD EPYC), summing to 9.9 min.", "Gaussian-process model of a hybrid's correction to the bands, 4 runs: 3 s each on 4 vCPUs (AMD EPYC), summing to 12 s.", "HSE06+SOC single point with band energies, 4 runs (15 atoms, 18 k-points, light settings): from 2.5 min (bands at 9 k-points) to 3.4 min (bands at 12 k-points) on 32 vCPUs (AMD EPYC), summing to 12 min.", "BoltzTraP2, band interpolation and Boltzmann transport (15 atoms, 16 bands, 372 irreducible k-points): 13 s on 4 vCPUs (AMD EPYC).", "BoltzTraP2, band interpolation and search for valleys (15 atoms, 16 bands, 372 irreducible k-points): 11 s on 4 vCPUs (AMD EPYC).", "Together these used 8.9 vCPU-hours."]}}